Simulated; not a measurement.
{"formula": "Zr2CO", "space_group": "C2/c", "property": "electric field gradients and quadrupole couplings", "method": {"name": "r²SCAN", "program": "dft", "known_error": "In our tests on 74 crystals, 83 quadrupole couplings of various elements lay typically 10% from the measured ones, and within 25% four times in five, though small ones can be far off."}, "notes": ["The gradients are for atoms at rest. Vzz is the tensor's principal value of largest size. A coupling is the size of eQVzz/h, for the isotope's tabulated quadrupole moment Q (Stone, IAEA, INDC(NDS)-0833, 2021). A site's number counts its element's sites in the structure's order."], "caution": "Some of these results are doubtful; see the notes after them.", "values": {"sites": {"Zr1": {"Vzz_1e21_V_per_m2": 3.01, "asymmetry": 0.12, "isotope": "91Zr", "quadrupole_coupling_size_MHz": 12.8, "highest_NQR_line_MHz": 3.83}, "Zr2": {"Vzz_1e21_V_per_m2": -14.7, "asymmetry": 0.75, "isotope": "91Zr", "quadrupole_coupling_size_MHz": 62.6, "highest_NQR_line_MHz": 17.3}, "C1": {"Vzz_1e21_V_per_m2": -0.59, "asymmetry": 0.48}, "C2": {"Vzz_1e21_V_per_m2": -0.63, "asymmetry": 0.51}, "O1": {"Vzz_1e21_V_per_m2": -0.78, "asymmetry": 0.44, "Vzz_axis": "at 52° to its shortest bond (to Zr)", "isotope": "17O", "quadrupole_coupling_size_MHz": 0.486, "highest_NQR_line_MHz": 0.141}, "O2": {"Vzz_1e21_V_per_m2": -0.57, "asymmetry": 0.06, "Vzz_axis": "at 45° to its shortest bond (to Zr)", "isotope": "17O", "quadrupole_coupling_size_MHz": 0.351, "highest_NQR_line_MHz": 0.105}}}, "structure": {"cell": {"a": 6.583, "b": 13.122, "c": 5.7, "beta": 124.82}, "sites": [["Zr", "8f", 0.2289, 0.0623, 0.2317], ["Zr", "8f", 0.2393, 0.1876, 0.7297], ["C", "4e", 0, 0.1885, 0.25], ["C", "4e", 0, 0.9364, 0.25], ["O", "4e", 0, 0.4363, 0.25], ["O", "4e", 0, 0.6886, 0.25]], "relaxed_in": "r²SCAN", "starting_structure": "a calculated one from the Alexandria database"}, "ground_state": {"method": "r²SCAN", "program": "dft", "energy_above_hull_meV_per_atom": 45, "magnetic_order": "none"}, "notes_on_the_results": {"notes": ["By Löwdin's projections, O1's p orbital along the axis of Vzz holds 1.67 electrons, and the two across it 1.67 each on average; O2's p orbital along the axis of Vzz holds 1.67 electrons, and the two across it 1.67 each on average. These counts move charge from anions to cations, so they compare only between sites with like neighbours, and to about 0.03 electron. In our tests an imbalance of under 0.2 electron followed the gradient poorly.", "At Zr1, Zr2, C1 and C2, a coarser mesh of k-points may change the gradient by up to a quarter, or by 0.04 × 10²¹ V/m² where it is small.", "The remaining notes are on the crystal's structure and ground state.", "Another structure of this formula, one built by analogy with a form of Zr₆C₃O₂N, in space group R-3m, lies 18 meV per atom below the crystal."]}, "run_times": {"this_property": ["r²SCAN single point with electric field gradients, 2 runs (16 atoms): 12 s (432 k-points) and 20 s (960 k-points) on 16 vCPUs (AMD EPYC).", "r²SCAN single point (16 atoms, 432 k-points): 15 s on 16 vCPUs (AMD EPYC).", "Together these used 13 vCPU-minutes."]}}